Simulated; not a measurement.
{"formula": "Mn", "space_group": "I-43m", "property": "dilute substitutional solute", "of": {"solute": "W"}, "method": {"name": "r²SCAN supercell, relaxed in a fixed cell and corrected for its strain", "program": "dft", "known_error": "In pure non-magnetic metals, plain r²SCAN missed 22 measured heats of solution by 0.13 eV on average and up to 0.5, 32 changes of volume by 0.6 Å³ and up to 3.8, with transition metals' the worst, and 18 bindings with a vacancy by 0.07 eV and up to 0.2, and all three heats at saturation were 0.3 to 0.7 eV too high; no magnet was checked in this functional."}, "notes": ["Those differ slightly, which adds to the error of any difference between the runs, and can by itself fail a check.", "No site between the atoms was calculated. Each relaxation kept its starting symmetry, so a lower form with less would have been missed. Zero-point motion and the entropy of vibrations are left out.", "An element's sites are numbered in the order in which the structure lists them.", "The remaining notes are on the crystal's structure and ground state.", "A real form can lie above another if it is made at high pressure or temperature. DFT can also misrank two forms, as r²SCAN puts rutile above anatase, and hcp Co above bcc.", "r²SCAN can give a metal moments that are too large, or that the real one lacks, and can choose the wrong order.", "r²SCAN's large moments on Mn made several metals' volumes over 5% too large in our tests."], "caution": "The crystal's structure or ground state is in some doubt; see the notes after the results.", "structure": {"cell": {"a": 9.396}, "sites": [["Mn", "2a", 0, 0, 0], ["Mn", "8c", 0.1697, 0.1697, 0.1697], ["Mn", "24g", 0.0966, 0.0966, 0.7104], ["Mn", "24g", 0.1417, 0.1417, 0.4574]], "relaxed_in": "r²SCAN", "starting_structure": "a measured one from the Crystallography Open Database"}, "values": {"replaces": "Mn", "site": ["Mn", "8c", 0.1697, 0.1697, 0.1697], "heat_of_solution_from_its_element_eV": 0.24, "the_same_with_the_replaced_atom_put_in_its_reference_form_eV": 0.12, "heat_of_solution_at_saturation_eV": null, "change_of_volume_Å3_per_solute_atom": -4.5, "solute_moment_μB": 0.1}, "ground_state": {"method": "r²SCAN", "program": "dft", "energy_above_hull_meV_per_atom": 119, "magnetic_order": "ferrimagnetic"}, "notes_on_the_results": {"notes": ["One atom of W took the place of one of Mn in a ferrimagnetic supercell of 58 atoms that repeats every 9.4 Å, and the atoms were relaxed in the fixed cell. Each of four unlike sites was calculated.", "Its heat of solution on Mn2 is 0.12 eV, counted from bcc W (space group Im-3m). It would be 0.45 eV on Mn1, 0.45 eV on Mn3 and 0.73 eV on Mn4. None of the compounds of W that were calculated would form first, so the heat at saturation is the same. The higher that is, the less dissolves. The heats in these notes put the replaced atom in its element's reference form, which by this method lies 119 meV per atom below the host. That lowers them by as much, or by more where a compound sets one. The heat at saturation isn't settled for this form of the host, and is only for information.", "Relaxing moves the nearest atoms: 16 Mn by between 0.13 Å inwards and 0.03 Å outwards. By the cell's stress and the host's bulk modulus, each atom of W would shrink the crystal by 4.5 Å³, or 31% of a mean atom's volume. The W has a moment of 0.12 μB, along the host's. It changes the crystal's net moment by −1.53 μB.", "The remaining notes are on the crystal's structure and ground state.", "Its volume ends 17% larger than in the measured structure from which it began, which is beyond the usual error.", "Another structure of this formula, in space group Im-3m, lies 119 meV per atom below the crystal."]}, "run_times": {"this_property": ["Choice of a supercell: 2 s on 16 vCPUs (AMD EPYC).", "r²SCAN single point, 12 runs (spin-polarised): from 48 s (58 atoms, 3×3×3 k-mesh) to 8.9 min (58 atoms, 256 k-points) on 16 vCPUs, summing to 26 min.", "r²SCAN single point, 2 runs (58 atoms, 256 k-points, spin-polarised): 6.9 to 7.5 min each on 32 vCPUs (AMD EPYC).", "r²SCAN relaxation in a fixed cell, 8 runs (58 atoms, 3×3×3 k-mesh, spin-polarised): from 76 s (5 steps) to 4.0 min (6 steps) on 16 vCPUs (AMD EPYC), summing to 21 min.", "r²SCAN single point (58 atoms, 3×3×3 k-mesh, spin-polarised): 7.2 min on 16 vCPUs (AMD EPYC).", "Together these used 22 vCPU-hours.", "Its runs, timed or not, include those on the perfect crystal, but not any shared ones behind its elements' energies and its competing phases."]}}